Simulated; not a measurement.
{"formula": "GeAsSe", "space_group": "C2/m", "property": "point defect", "of": {"defect": "interstitial H"}, "method": {"name": "r²SCAN+rVV10 supercell at one k-point, searched from several starting structures in PBEsol, corrected for its size, and set against HSE06's band edges", "program": "VASP 6.6.1, with our DFT code for the band edges and the permittivity, and pydefect 0.10.1 for the correction", "known_error": "Hydrogen's levels were 0.07 eV from measured ones on average in eight semiconductors; formation energies were 0.5 eV off for Schottky and Frenkel pairs, nearly all in halides, and a like calculation of neutral oxygen vacancies was 0.8 eV off."}, "notes": ["Charges from +1 to −1 were calculated, in a supercell of 48 atoms whose images lie 10.2 Å apart. There, at one mean-value k-point, away from Γ, VASP relaxed 15 defect structures with PBEsol, and then, with r²SCAN+rVV10, the best at each charge that the defect held. A relaxation stops, often at its first step in the second functional, once it is predicted to gain under 4 meV more in the first or 8 meV in the second, and that gain is counted. One that runs out of steps may have up to 50 meV left. The size correction (after Kumagai and Oba) uses a static permittivity of 8.3 to 14.9 by axis.", "H₂ is taken as no richer than at 1000 K and 1 bar, and all else is at 0 K.", "Only its likeliest places were calculated, so a lower one may have been missed. Only the nearest neighbours are listed, so longer bonds may be left out."], "caution": "The crystal's structure or ground state is in some doubt; see the notes after the results.", "values": {"host_band_gap_eV": 1.08, "stable_charges": [1, -1], "further_charges_may_be_stable": true, "transition_levels": [{"charges": "+1/-1", "above_valence_band_eV": 0.94, "below_conduction_band_eV": 0.14}], "formation_energy_with_fermi_level_at_valence_band_top_eV": {"+1": 0.81, "0": 1.78, "-1": 2.69}, "formation_energy_with_fermi_level_in_mid_gap_eV": 1.35, "growth_for_these_energies": {"favours_the_defect": "most", "chemical_potentials_from_elements_at_0_K_eV": {"H": -0.71}, "in_equilibrium_with": ["H₂ gas at 1000 K and 1 bar"]}}, "structure": {"cell": {"a": 11.511, "b": 3.84, "c": 6.773, "beta": 93.78}, "sites": [["Ge", "4i", 0.0514, 0, 0.2916], ["As", "4i", 0.4003, 0, 0.9192], ["Se", "4i", 0.1454, 0, 0.6151]], "relaxed_in": "r²SCAN+rVV10", "starting_structure": "a calculated one from the Alexandria database"}, "ground_state": {"method": "r²SCAN+rVV10", "program": "our DFT code", "energy_above_hull_meV_per_atom": 59, "magnetic_order": "none"}, "notes_on_the_results": {"notes": ["Aligned by the mean electrostatic potential, HSE06's valence-band top lies 0.22 eV below r²SCAN+rVV10's, and its conduction-band bottom 0.20 eV above r²SCAN+rVV10's, whose gap is 0.66 eV with the supercell's settings. Unless it is said below, a deep level stays put while those edges move, so its depth changes by that edge's shift.", "The level (+1/−1) takes more than one electron at once, but there the charge 0 lies 0.03 eV higher, so near that a negative U isn't shown.", "At a charge of +1, it has 1 Se at 1.62 Å. At a charge of −1, it has 2 As at 1.92 to 2.19 Å and 1 Ge at 1.94 Å.", "At a charge of −1 the defect can capture a hole from the valence-band top, which frees 0.92 eV. Its luminescence isn't settled, since with the atoms held the charge of 0 didn't stay on the defect, so these numbers are only for information. The atoms then rearrange, by 6.6 amu^½ Å in mass-weighted distance, and give 0.77 eV to phonons, so the emission peaks at 0.14 eV. An atom moves by 1.5 Å or more, so that distance is too long if a like site lies nearer. By the forces that set off that motion, the phonons' mean energy is 4 meV, and so the Huang–Rhys factor is 185. That makes the band 0.13 eV wide at half its height in the cold, and 0.47 eV at 300 K. The two states' parabolas cross 0.01 eV up, which is the classical barrier to capture without light. Any error in HSE06's gap passes into these energies. This capture is at the level (0/−1), 0.92 eV above the valence-band top and 0.17 eV below the conduction-band bottom. That isn't among the levels above, since the state at a charge of 0 misses being stable by 0.03 eV where it comes nearest. In that state, with one unpaired electron, it has 1 Se at 1.62 Å.", "The remaining notes are on the crystal's structure and ground state.", "The crystal lies 59 meV per atom above another structure of this formula, a measured one (COD 1524563) in space group Pnna.", "At its size, the gap in r²SCAN+rVV10 is typically 20 to 40% too narrow, by our tests, and can be under half the real one."]}, "run_times": {"this_property": ["Our DFT code, r²SCAN single point, 2 runs (6 atoms): 5 s (60 k-points) and 12 s (288 k-points) on 4 vCPUs (AMD EPYC).", "Our DFT code, r²SCAN single point with band energies (6 atoms, 162 k-points, bands at 235 k-points): 8 s on 16 vCPUs (AMD EPYC).", "Our DFT code, r²SCAN single point with band energies, 3 runs (6 atoms): from 8 s (162 k-points, bands at 15 k-points) to 12 s (162 k-points, bands at 50 k-points) on 4 vCPUs (AMD EPYC), summing to 30 s.", "Our DFT code, HSE06 single point with band energies (6 atoms, 108 k-points, bands at 6 k-points): 99 s on 16 vCPUs (AMD EPYC).", "Our DFT code, r²SCAN DFPT Γ-point phonons, permittivity and Born charges with their ground state (6 atoms, 288 k-points, further k-points of its own for the field's response): 87 s on 16 vCPUs (AMD EPYC).", "pydefect, finite-size charge corrections, 16 runs: 2 to 3 s each on 4 vCPUs (AMD EPYC), summing to 47 s.", "Its runs, timed or not, include those on the perfect crystal, and any on an element, but not those behind its hull of competing phases."]}}